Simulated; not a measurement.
{"formula": "Zr2VMn3", "space_group": "R-3m", "property": "orbital make-up of the electronic states", "method": {"name": "r²SCAN, with Löwdin's projections of the states", "program": "our DFT code", "known_error": "In our tests on 61 crystals, our DFT code and VASP agreed within 0.05 eV on a centre and 1 point on a share nine times in ten, but another choice of orbitals often changes a share by 10 to 60% of itself, and typically moves a centre by 0.1 eV, or by 0.3 for an early metal's d and 0.7 for a metal's p."}, "notes": ["Our DFT code projects the states on free atoms' orbitals, made orthogonal by Löwdin's method, and our own script averages over energy, so counts and shares are approximate.", "A shell's centre is the mean energy of the middle 80% of its filled states, over all its element's atoms, and its marks are the means around their 10% and 90% points. Its count includes its share of the bonds, so a formally empty shell has one too.", "Energies are from the Fermi level, and states are counted down to −12 eV, or −17 for Zr 4d and V 3d. A shell may have gaps between its marks, so its centre is a mean and needn't be a level. Weight in a distant band can pull a mark far out, and the centre too.", "Densities of states are of both spins, and are converged to about 5%, except beside narrow peaks and in dips. Those at the Fermi level are averaged over about 0.1 eV, so beside a steep edge they take in its tail.", "The rest of the states lies in shells that aren't named, such as most elements' outer s, or in no orbital, as between the atoms. Most metals' empty p shells aren't projected on, so their neighbours' counts and shares take in part of that weight.", "The remaining notes are on the crystal's structure and ground state.", "r²SCAN can give a metal moments that are too large, or that the real one lacks, and can choose the wrong order.", "r²SCAN's large moments on Mn made several metals' volumes over 5% too large in our tests."], "structure": {"cell": {"a": 5.32, "c": 12.245}, "sites": [["Zr", "6c", 0, 0, 0.3766], ["V", "3a", 0, 0, 0], ["Mn", "9d", 0.5, 0, 0.5]], "relaxed_in": "r²SCAN", "starting_structure": "a calculated one from the Alexandria database"}, "values": {"filled_shells": {"Zr 4d": {"electrons_per_atom": 3.2, "centre_eV": -1.77, "lower_mark_eV": -3.7, "upper_mark_eV": -0.5}, "V 3d": {"electrons_per_atom": 3.9, "centre_eV": -1.75, "lower_mark_eV": -3.2, "upper_mark_eV": -0.7}, "Mn 3d": {"electrons_per_atom": 5.7, "centre_eV": -2.32, "lower_mark_eV": -3.6, "upper_mark_eV": -0.8}}, "states_at_the_fermi_level_per_eV_per_atom": 0.5, "mean_states_per_eV_per_atom_in_ranges_from_the_fermi_level": {"−1.5 to 0 eV": 1.16, "−0.3 to 0 eV": 0.62, "0 to 0.3 eV": 0.74, "0 to 1.5 eV": 0.93}, "shares_at_the_fermi_level_percent": {"Mn 3d": 37, "Zr 4d": 33, "V 3d": 10, "the rest": 19}, "states_at_the_fermi_level_per_eV_per_atom_of_its_element": {"Zr 4d": 0.5, "V 3d": 0.32, "Mn 3d": 0.37}}, "ground_state": {"method": "r²SCAN", "program": "our DFT code", "energy_above_hull_meV_per_atom": 0, "magnetic_order": "ferrimagnetic"}, "notes_on_the_results": {"notes": ["Within 1.5 eV of the Fermi level the density of states, per eV and atom and averaged over about 0.1 eV, is highest (1.62) at −0.90 eV. Within 1.5 eV of the Fermi level it is lowest (0.49) at −0.05 eV."]}, "run_times": {"this_property": ["Our DFT code, r²SCAN single point with density of states (6 atoms, 8×8×8 k-mesh, 15×15×15 k-mesh for the density of states, spin-polarised): 25 s on 16 vCPUs (AMD EPYC)."]}}